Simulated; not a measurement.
{"formula": "KCmO2", "space_group": "R-3m", "property": "band gap", "method": {"name": "HSE06, without phonons or spin–orbit coupling, but for the values that name the coupling", "program": "dft", "known_error": "We have no test on such magnets, and in our tests on four magnetic dioxides of actinides HSE06 missed the measured gap by 0.3 eV on average."}, "notes": ["Whether the gap is direct is judged in the zone of the magnetic cell, which is 4 times as large as the crystal's primitive cell and folds its bands.", "That is with the moments along c, and is only an estimate, since a magnet's band edges may be other states in the two methods.", "The remaining notes are on the crystal's structure and ground state.", "Nearly all the compounds of Cm from which the hull is built are copies of like elements' compounds, so a missing competing phase is likelier than usual.", "A non-collinear magnetic order, of which none was calculated, may be lower.", "r²SCAN can choose the wrong magnetic order, or give one to a crystal that really has none."], "structure": {"cell": {"a": 3.579, "c": 18.706}, "sites": [["K", "3a", 0, 0, 0], ["Cm", "3b", 0, 0, 0.5], ["O", "6c", 0, 0, 0.2308]], "relaxed_in": "r²SCAN", "starting_structure": "a guess, made by putting other elements into another crystal's structure, with its cell estimated from like compounds, by learned potentials and a fit to DFT's volumes"}, "values": {"band_gap_eV": 4.03, "gap_type": "indirect, but nearly direct", "least_direct_gap_eV": 4.05, "band_gap_with_spin_orbit_eV": 3.61}, "ground_state": {"method": "r²SCAN", "program": "dft", "energy_above_hull_meV_per_atom": 0, "band_gap_eV": 2.83, "band_gap_with_spin_orbit_eV": 2.41, "magnetic_order": "antiferromagnetic"}, "notes_on_the_results": {"notes": ["The gap with spin–orbit coupling is HSE06's, less the 0.42 eV that the coupling takes from the gap in r²SCAN on this structure."]}, "run_times": {"this_property": ["HSE06 single point with band energies (16 atoms, 30 k-points, bands at 6 k-points, spin-polarised): 5.0 min on 16 vCPUs (Intel Xeon)."]}}